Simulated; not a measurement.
{"formula": "Fr2CeCuCl6", "space_group": "Fm-3m", "property": "magnetic ordering temperature, exchange couplings and magnons", "method": {"name": "r²SCAN+U (U = 1 eV on Ce) fit to collinear orders' energies, with a classical Monte Carlo", "program": "The DFT code and UppASD 6.0.2", "known_error": "Our tests had too few crystals with such spins to give its error."}, "notes": ["These values belong to the calculated collinear order, which may well not be the real one, and another order would have others.", "The couplings are from the energies of collinear orders, with the relaxed crystal held. 8 runs were made, in cells of up to 40 atoms. The k-meshes have 9 to 27 points.", "The Curie–Weiss temperature is much rougher than an ordering temperature, and can have the wrong sign where couplings compete.", "With the same couplings, quantum spins S would have mean-field and Curie–Weiss temperatures (S + 1)/S times as large as these classical ones.", "With a U the couplings and magnons may still be too strong. Classical spins order too low, which can hide that in the temperature.", "The remaining notes are on the crystal's structure and ground state.", "Nearly all the compounds of Fr from which the hull is built are copies of like elements' compounds, so a missing competing phase is likelier than usual.", "r²SCAN binds monovalent Cu in halides too weakly against divalent Cu and the metal, by 0.3 to 0.5 eV for each Cu atom in our tests against measurement. So it makes the real CuCl, CuBr and CuI unstable, and halides with less Cu too stable.", "In our tests on UO₂, CeO₂ and CeF₃, the gap in r²SCAN+U was about 1 to 3 eV too narrow (against the measured gaps in Chen and Kaltsoyannis, J. Phys. Chem. C 126, 11426, 2022; Lukens et al., Chemical Science, 2023; and Itoh et al., Journal of Luminescence, 2009).", "r²SCAN+U can choose the wrong magnetic order, or give one to a crystal that really has none."], "caution": "Some of these results are doubtful; see the notes after them.", "structure": {"cell": {"a": 10.656}, "sites": [["Fr", "8c", 0.25, 0.25, 0.25], ["Ce", "4a", 0, 0, 0], ["Cu", "4b", 0.5, 0.5, 0.5], ["Cl", "24e", 0.2594, 0, 0]], "relaxed_in": "r²SCAN+U (U = 1 eV on Ce)", "starting_structure": "a guess, made by putting other elements into another crystal's structure, with its cell estimated from like compounds, by learned potentials and a fit to DFT's volumes"}, "values": {"curie_temperature_K": null}, "ground_state": {"method": "r²SCAN+U", "program": "dft", "energy_above_hull_meV_per_atom": 33, "magnetic_order": "ferromagnetic", "kind_of_order_is_decided_in_this_method": false}, "notes_on_the_results": {"notes": ["The fit is too poor for any of the figures below to be given as a value. Such a misfit comes from couplings of more than two spins, from orbitals that are filled differently in different orders, or from longer couplings than could be fitted.", "They are fitted to E = −Σ J e·e over pairs of unit vectors, so a positive J favours parallel spins. There is 1 coupling, out to 7.5 Å, which takes in those of longer bonds. The fit misses the energies by 0.05 meV per spin, where those energies span 0.16 meV per spin. The spins are Ce 1.0 μB, by the orders' net moments. Spin–orbit coupling is left out, and the functional describes the f moments of Ce badly, so what follows may be far from the truth.", "The chief couplings in meV, each with the first atom's number of such neighbours: Ce–Ce −0.01 (12 at 7.53 Å).", "All of one atom's couplings add up to: Ce −0.17 meV.", "Cooled in UppASD, the model ends in a spiral or canted state, 0.11 meV per spin below this order. In that state the Ce–Ce pairs at 7.53 Å that are parallel in this order have a mean cosine of −0.33.", "In a classical Monte Carlo (UppASD) the cooled state orders at 0.07 K, against 0.21 K in mean field. That state isn't the collinear order that was calculated. In one direction its order has next to no stiffness, since its layers or chains are hardly coupled or since couplings cancel, and a lone layer or chain of such spins never quite orders. So the Monte Carlo's figure is only an estimate: the temperature at which the order spreads across the finite sample that was simulated, or across one of its layers. Whether and where the real crystal orders would depend on its anisotropy and on quantum fluctuations, which are left out. The Curie–Weiss temperature is −0.64 K for these classical spins.", "The remaining notes are on the crystal's structure and ground state.", "The magnetic order is undecided, since the lowest states are too close to rank with confidence."]}, "run_times": {"this_property": ["r²SCAN+U single point, 4 runs (20 atoms, spin-polarised): from 1.8 min (3×3×3 k-mesh) to 8.3 min (25 k-points) on 4 vCPUs (Intel Xeon), summing to 14 min.", "r²SCAN+U single point, 4 runs (40 atoms, spin-polarised): from 80 s (18 k-points) to 2.6 min (9 k-points) on 16 vCPUs (Intel Xeon), summing to 8.6 min.", "UppASD, classical Heisenberg Monte Carlo temperature scan with the model's ground state (1 spin and 6 couplings per cell, supercells of some thousands of spins): 37 s on 16 vCPUs (AMD EPYC).", "Together these used 3.4 vCPU-hours."]}}